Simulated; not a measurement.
{"formula": "BaPdS2", "space_group": "Cmcm", "property": "point defect", "of": {"defect": "N on S's site"}, "method": {"name": "r²SCAN+rVV10 supercell at one k-point, searched from several starting structures in PBEsol, corrected for its size, and set against HSE06's band edges", "program": "VASP 6.6.1, with our DFT code for the band edges and the permittivity, and pydefect 0.10.1 for the correction", "known_error": "Twenty-four acceptors' levels were 0.26 eV from measured ones on average, and mostly too deep; formation energies were 0.5 eV off for Schottky and Frenkel pairs, nearly all in halides, and a like calculation of neutral oxygen vacancies was 0.8 eV off."}, "notes": ["N₂ is taken as no richer than at 1000 K and 1 bar, and all else is at 0 K."], "caution": "Some of these results are doubtful; see the notes after them.", "values": {"host_band_gap_eV": 1.19, "stable_charges": [1, 0], "further_charges_may_be_stable": true, "transition_levels": [{"charges": "+1/0", "above_valence_band_eV": 0.32, "below_conduction_band_eV": 0.87}], "formation_energy_with_fermi_level_at_valence_band_top_eV": {"+1": 2.88, "0": 3.2, "-1": 4.49}, "formation_energy_with_fermi_level_in_mid_gap_eV": 3.2, "growth_for_these_energies": {"favours_the_defect": "most", "chemical_potentials_from_elements_at_0_K_eV": {"N": -1.03, "S": -0.85}, "in_equilibrium_with": ["the phases into which the crystal would decompose, in its place", "N₂ gas at 1000 K and 1 bar", "solid PdS from the Materials Project", "solid Pd₁₆S₇ from the Materials Project"]}, "unpaired_electrons": {"+1": 0, "0": 1}}, "structure": {"cell": {"a": 6.782, "b": 10.663, "c": 5.6}, "sites": [["Ba", "4c", 0, 0.3496, 0.25], ["Pd", "4a", 0, 0, 0], ["S", "8g", 0.2374, 0.0965, 0.25]], "relaxed_in": "r²SCAN+rVV10", "starting_structure": "a calculated one from the Materials Project"}, "ground_state": {"method": "r²SCAN+rVV10", "program": "our DFT code", "energy_above_hull_meV_per_atom": 15, "magnetic_order": "none"}, "notes_on_the_results": {"notes": ["Charges from +3 to −1 were calculated, in a supercell of 48 atoms whose images lie 10.7 Å apart. There, at one mean-value k-point, away from Γ, VASP relaxed 16 defect structures with PBEsol, and then, with r²SCAN+rVV10, the best at each charge that the defect held. A relaxation stops, often at its first step in the second functional, once it is predicted to gain under 4 meV more in the first or 8 meV in the second, and that gain is counted. One that runs out of steps may have up to 50 meV left. The size correction (after Kumagai and Oba) uses a static permittivity of 10 to 27 by axis, from our DFT code's perturbation theory with r²SCAN. That functional gives this crystal a direct gap of only 0.32 eV, so the permittivity is a rough one, from a coarse k-mesh that avoids the points of high symmetry.", "Aligned by the mean electrostatic potential, HSE06's valence-band top lies 0.67 eV below r²SCAN+rVV10's, and its conduction-band bottom 0.24 eV above r²SCAN+rVV10's, whose gap is 0.28 eV with the supercell's settings. Unless it is said below, a deep level stays put while those edges move, so its depth changes by that edge's shift.", "No negative state was found to be stable in the gap (though the crossing (0/−1) lies only 0.10 eV inside the conduction band).", "At a charge of 0, with one unpaired electron and 67% of the atoms' spin on one N, it has 2 Pd at 1.96 Å and 2 Ba at 2.99 to 3.17 Å, where S had 2 Pd at 2.37 Å and 4 Ba at 3.14 to 3.37 Å (of which 2 Ba are now 3.69 to 3.72 Å away), and lies 0.5 Å off the site. At a charge of +1, it has 1 S at 1.70 Å, 2 Pd at 2.06 Å and 1 Ba at 2.74 Å, where S had 2 Pd at 2.37 Å and 4 Ba at 3.14 to 3.37 Å (of which 3 Ba are now 4.29 to 4.40 Å away), and lies 1.4 Å off the site.", "At a charge of −1 it or the atoms near it can rearrange, but the best such structure that was found misses being stable by 0.10 eV where it comes nearest: it has 2 Pd at 2.03 Å and 3 Ba at 2.88 to 3.06 Å, where S had 2 Pd at 2.37 Å and 4 Ba at 3.14 to 3.37 Å (of which 1 Ba is now 3.82 Å away), and lies 0.4 Å off the site.", "These energies put the crystal 15 meV per atom above its competing phases of other formulas, which is within the functional's error, so it is taken as level with them, which narrows the chemical potentials' range or fixes them.", "Not every starting structure settled in the search for a distortion that traps a hole at a charge of −1, so a lower state at a charge of 0 may have been missed.", "These further numbers aren't settled. At a charge of 0 the search for a trapped hole found one that is bound by 0.68 eV, but its level reached the gap's other edge, where this method can't follow it. The distortion that traps the hole costs 0.15 eV, so that its light would peak at 0.35 eV.", "The level (+1/0) lies inside r²SCAN's own valence band, and would leave the gap if it moved with that edge to HSE06's. By a count of its electrons this N is a single acceptor, with a closed shell at a charge of −1. That misses being stable by no more than this method can err, so it may well be stable. Only the nearest neighbours are listed, so longer bonds may be left out.", "The remaining notes are on the crystal's structure and ground state.", "In r²SCAN+rVV10, a gap as narrow as this crystal's is often half the real one, or less."]}, "run_times": {"this_property": ["Our DFT code, r²SCAN single point, 2 runs (8 atoms): 9 s (48 k-points) and 11 s (192 k-points) on 4 vCPUs (AMD EPYC).", "Our DFT code, r²SCAN single point with band energies, 3 runs (8 atoms): from 6 s (105 k-points, bands at 4 k-points) to 20 s (120 k-points, bands at 108 k-points) on 4 vCPUs (AMD EPYC), summing to 37 s.", "Our DFT code, HSE06 single point with band energies (8 atoms, 105 k-points, bands at 1 k-point): 78 s on 16 vCPUs (AMD EPYC).", "Our DFT code, r²SCAN DFPT permittivity and Born charges with their ground state (8 atoms, 48 k-points): 3.3 min on 4 vCPUs (AMD EPYC).", "Our DFT code, r²SCAN DFPT Γ-point phonons with their ground state (8 atoms, 48 k-points): 5.0 min on 16 vCPUs (AMD EPYC).", "pydefect, finite-size charge corrections, 21 runs: 2 to 4 s each on 4 vCPUs, summing to 55 s.", "Its runs, timed or not, include those on the perfect crystal, and any on an element, but not those behind its hull of competing phases."]}}